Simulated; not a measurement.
{"formula": "CaMn3V4O12", "space_group": "C2/m", "property": "relaxed structure and formation energy", "method": {"name": "r²SCAN+U (U = 1.7 eV on Mn and 1 eV on V)", "program": "dft", "known_error": "On oxides and halides with a U in our tests, it missed measured formation enthalpies by 0.03 eV per atom and volumes by 1% on average. Its competing phases and elements may have used any of our builds. Put on one zero, their energies agreed within 0.13 meV per atom in nine of ten, but about one magnetic run in fifty ended in another state."}, "notes": ["A learned potential took the relaxation's first steps, and DFT finished it. No distortion of lower symmetry was looked for, except any that an order of spins or orbitals brings, so the crystal may be unstable against one.", "The hull is built from a list of measured and predicted phases of these elements, in the same method. Most of those were relaxed by a learned potential and then loosely by DFT, which in a few left the potential's cell as it was.", "The energies of the metals with a U, and of O₂, F₂ and Cl₂, each have a shift that is fitted to measured formation enthalpies.", "A label such as Mn1 counts that element's sites, in the structure's order.", "The formation energy is relative to fcc Ca, Mn's fitted energy, V's fitted energy and O₂'s fitted energy.", "r²SCAN+U can choose the wrong magnetic order, or give one to a crystal that really has none.", "With a U, an order of the d orbitals can distort a crystal far more than it really does."], "caution": "Some of these results are doubtful; see the notes after them.", "structure": {"cell": {"a": 10.417, "b": 7.455, "c": 7.36, "beta": 134.71}, "sites": [["Ca", "2a", 0, 0, 0], ["Mn", "2b", 0, 0.5, 0], ["Mn", "2c", 0, 0, 0.5], ["Mn", "2d", 0, 0.5, 0.5], ["V", "4e", 0.25, 0.25, 0], ["V", "4f", 0.25, 0.25, 0.5], ["O", "4i", 0.3083, 0, 0.129], ["O", "4i", 0.3106, 0, 0.4937], ["O", "8j", 0.0026, 0.1786, 0.3067], ["O", "8j", 0.1824, 0.3032, 0.1745]], "relaxed_in": "r²SCAN+U (U = 1.7 eV on Mn and 1 eV on V)", "before_relaxation": {"source": "a calculated one from the Materials Project", "space_group": "Im-3", "cell": {"a": 7.534}, "sites": [["Ca", "2a", 0, 0, 0], ["Mn", "6b", 0, 0.5, 0.5], ["V", "8c", 0.25, 0.25, 0.25], ["O", "24g", 0, 0.1905, 0.3006]]}}, "values": {"formation_energy_eV_per_atom": -2.479, "energy_above_hull_meV_per_atom": 25, "band_gap_eV": 0.0, "states_at_fermi_level_per_eV_per_atom": 0.05, "unenhanced_sommerfeld_coefficient_mJ_per_K2_per_mol_of_atoms": 0.12, "density_g_per_cm3": 4.91, "volume_Å3_per_atom": 10.15, "magnetic_order": "ferromagnetic", "kind_of_order_is_decided_in_this_method": false, "net_moment_μB_per_formula_unit": 19.0, "dimensions_of_bonding": 3, "is_polar": false, "nearest_neighbours_Å": {"V–O": 1.89, "Mn–O": 1.94, "Ca–O": 2.6}, "neighbours": {"Ca": "12 O (4 at 2.60, 6 at 2.63 and 2 at 2.67 Å) [CaO₁₂ icosahedron]", "Mn1, Mn2 and Mn3": "8 O (4 at 1.94 to 1.99 and 4 at 2.73 to 2.80 Å) [MnO₄ square, angles 85 to 95°; 4 more O at 3.26 to 3.29 Å]", "V1 and V2": "6 O at 1.89 to 2.00 Å [VO₆ octahedron]", "O1, O2, O3 and O4": "2 Mn (1 at 1.94 to 1.99 and 1 at 2.73 to 2.80 Å), 2 V at 1.89 to 2.00 Å and 1 Ca at 2.60 to 2.67 Å"}, "shortest_distances_of_other_pairs_Å": {"Ca–V": 3.2, "Mn–V": 3.2, "Ca–Mn": 3.68, "Mn–Mn": 3.68, "V–V": 3.68}, "lowest_mixture_of_other_formulas": [{"formula": "Mn3V2O8", "space_group": "Cmce", "share_of_atoms": 0.366, "formation_energy_eV_per_atom": -2.3, "structure_is_from": "the Materials Project"}, {"formula": "MnV2O4", "space_group": "I4_1/a", "share_of_atoms": 0.284, "formation_energy_eV_per_atom": -2.418, "structure_is_from": "the Materials Project"}, {"formula": "Ca3Mn2V3O12", "space_group": "Ia-3d", "share_of_atoms": 0.25, "formation_energy_eV_per_atom": -2.776, "structure_is_by_analogy": true}, {"formula": "CaV2O5", "space_group": "Pmmn", "share_of_atoms": 0.1, "formation_energy_eV_per_atom": -2.814, "structure_is_from": "the Materials Project"}], "energy_above_that_mixture_meV_per_atom": 25}, "notes_on_the_results": {"notes": ["The states at the Fermi level are averaged over about 0.1 eV. Its bands overlap so little that this average may be what gives it most of them, so they and the Sommerfeld coefficient are only rough.", "The crystal's relaxation began in space group Im-3 with 20 atoms in the primitive cell, and didn't keep that symmetry.", "Through its 12 O, Ca shares faces with 8 V, edges with 6 Mn, and corners with 12 Mn. Through its 8 O, each Mn shares edges with 2 Ca, 4 Mn and 8 V, and corners with 4 Ca. Through its 6 O, each V shares faces with 2 Ca, edges with 6 Mn, and corners with 6 V (V–O–V 140 to 142°).", "No other structure of this formula was found to lie lower.", "Occupations of the d shells' natural orbitals, out of 1 for each spin, with U = 1.7 eV on Mn and 1 eV on V: Mn2, majority 1.00 × 2, 0.99, 0.97, 0.66 and minority 0.21, 0.08, 0.07, 0.05, 0.04; Mn3, majority 1.00 × 2, 0.99, 0.97, 0.60 and minority 0.23, 0.08 × 2, 0.05 × 2; Mn1, majority 1.00 × 2, 0.99, 0.98, 0.74 and minority 0.18, 0.07, 0.06, 0.04 × 2; V1, majority 0.94, 0.52, 0.33, 0.30, 0.27 and minority 0.27, 0.24, 0.15, 0.12, 0.09. Other sites are left out.", "The electrons with a U may settle in several states, and this is the lowest that a search found in this cell. The orbitals with a U have less symmetry than the starting structure, and the atoms were free to follow.", "Any gap is under 0.05 eV, as the valence and conduction bands touch or nearly do.", "The crystal comes out as a metal with its U, which suits insulators: a U favours moments, and an order of charges or orbitals that would open a gap can be missed."]}, "run_times": {"relaxation_and_ground_state": ["r²SCAN+U single point (20 atoms, 4×4×4 k-mesh, spin-polarised): 88 s on 4 vCPUs (AMD EPYC).", "r²SCAN+U single point (20 atoms, 5×5×5 k-mesh, spin-polarised, light settings): 26 s on 16 vCPUs (AMD EPYC).", "r²SCAN+U search for the lowest filling of the orbitals, 3 runs (20 atoms, spin-polarised, light settings): from 20 s (16 k-points) to 7.6 min (3×3×3 k-mesh) on 4 vCPUs, summing to 9.9 min.", "r²SCAN+U single point, 15 runs (20 atoms, spin-polarised): from 10 s (3×3×3 k-mesh, light settings) to 59 s (4×4×4 k-mesh) on 4 vCPUs, summing to 6.2 min.", "r²SCAN+U single point, 44 runs (spin-polarised): from 9 s (20 atoms, 5×5×5 k-mesh, light settings) to 2.0 min (40 atoms, 240 k-points) on 16 vCPUs (AMD EPYC), summing to 23 min.", "r²SCAN+U relaxation, 13 runs (spin-polarised): from 42 s (20 atoms, 192 k-points, 7 steps) to 1.8 min (40 atoms, 50 k-points, 12 steps) on 16 vCPUs (AMD EPYC), summing to 15 min.", "r²SCAN+U single point with band energies, 4 runs (20 atoms, 480 k-points, spin-polarised): from 33 s (bands at 30 k-points) to 69 s (bands at 282 k-points) on 16 vCPUs (AMD EPYC), summing to 2.9 min.", "Together these used 12 vCPU-hours."]}}